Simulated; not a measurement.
{"formula": "Pd8AuAl2", "space_group": "Immm", "property": "plasma frequency and Fermi velocity", "method": {"name": "r²SCAN", "program": "The DFT code and BoltzTraP2 26.3.1", "known_error": "In our tests on 28 metals, its plasma frequencies missed the measured ones by 13% in the median and were mostly too high, most of all in the magnets Fe and FeSn, at 1.7 and 2.6 times the measured."}, "notes": ["BoltzTraP2 interpolated the bands from 1513 irreducible k-points. The sums over the Fermi surface are at 300 K, without spin–orbit coupling. The plasma frequency is Drude's, unscreened. All electrons are taken to have one mean free path λ, which isn't calculated. Correlations that make electrons heavier are left out."], "structure": {"cell": {"a": 4.043, "b": 6.89, "c": 12.027}, "sites": [["Pd", "4g", 0, 0.3065, 0], ["Pd", "4i", 0, 0, 0.1534], ["Pd", "8l", 0, 0.2167, 0.3399], ["Au", "2b", 0, 0.5, 0.5], ["Al", "4j", 0.5, 0, 0.3054]], "relaxed_in": "r²SCAN", "starting_structure": "a calculated one from the Alexandria database"}, "values": {"plasma_frequency_eV": 4.22, "rms_fermi_velocity_1e5_m_per_s": 5.39, "resistivity_times_mean_free_path_1e-16_ohm_m2": 16.2, "lowest_plasma_frequency_eV": 4.1, "highest_plasma_frequency_eV": 4.33, "resistivity_times_mean_free_path_along_best_axis_1e-16_ohm_m2": 15.3, "resistivity_times_mean_free_path_along_worst_axis_1e-16_ohm_m2": 17.4}, "ground_state": {"method": "r²SCAN", "program": "dft", "energy_above_hull_meV_per_atom": 31, "magnetic_order": "none"}, "notes_on_the_results": {"notes": ["The plasma frequency is 4.33 eV along a, 4.23 along c and 4.10 along b, with a root mean square of 4.22. On their own k-mesh, these sums have 0.36 states per eV and atom at the Fermi level.", "The resistivity times λ is 15.3 × 10⁻¹⁶ Ω m² along a, 16.1 along c and 17.4 along b, with a harmonic mean of 16.2.", "The remaining notes are on the crystal's structure and ground state.", "Another structure of this formula, one from Alexandria in space group C2/m, lies 31 meV per atom below the crystal."]}, "run_times": {"this_property": ["r²SCAN single point with band energies, 8 runs (11 atoms, 300 k-points): from 9 s (bands at 93 k-points) to 26 s (bands at 320 k-points) on 16 vCPUs (Intel Xeon), summing to 2.6 min.", "BoltzTraP2, band interpolation and Boltzmann transport, 4 runs (11 atoms): from 9 s (6 bands, 93 irreducible k-points) to 18 s (7 bands, 1,513 irreducible k-points) on 4 vCPUs (Intel Xeon), summing to 49 s.", "Together these used 45 vCPU-minutes."]}}